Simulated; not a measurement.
{"formula": "FrK2Au3Bi2", "space_group": "R-3m", "property": "refractive index and optical absorption", "method": {"name": "r²SCAN+rVV10 by independent particles, moved to HSE06's gap, without excitons, local fields, phonons or spin–orbit coupling", "program": "dft", "known_error": "In our tests on 54 crystals with direct gaps over 1.2 eV, it missed the refractive index measured below the gap by 3% on average, while Abbe numbers were about a quarter too high, and absorption near the edge was often only half the measured."}, "notes": ["The onsets share the error of HSE06's gap. In our tests on 56 compounds of Tl, Pb or Bi, HSE06 without spin–orbit coupling missed the measured gap by 0.5 eV on average, and was usually too wide.", "Coordinates of k are in the reciprocal axes of the conventional cell.", "The remaining notes are on the crystal's structure and ground state.", "Nearly all the compounds of Fr from which the hull is built are copies of like elements' compounds, so a missing competing phase is likelier than usual.", "Without spin–orbit coupling, the gap in r²SCAN+rVV10 of a compound of Pb, Bi or Po can be far wider than the real one, as it is in PbTe and Bi₂Te₃.", "With spin–orbit coupling a gap in r²SCAN+rVV10 is usually too narrow, so it needn't be nearer the real one than the gap without."], "caution": "Some of these results are doubtful; see the notes after them.", "values": {"refractive_index_at_long_wavelengths": 3.34, "electronic_permittivity": 11.2, "refractive_index_at_589_nm": 4.25, "refractive_index_at_589_nm_by_polarisation": {"across c": 4.12, "along c": 4.49}, "birefringence_at_long_wavelengths": 0.193, "birefringence_at_589_nm": 0.372, "abbe_number": null, "onset_of_direct_absorption_at_1_per_μm_eV": 1.39, "onset_above_band_gap_eV": 0.22, "onset_of_direct_absorption_at_10_per_μm_eV": 1.77, "direct_absorption_at_589_nm_per_μm": 36, "efficiency_of_an_ideal_solar_cell_0.5_μm_thick_by_direct_absorption_percent": 26.5}, "structure": {"cell": {"a": 6.359, "c": 22.23}, "sites": [["Fr", "3a", 0, 0, 0], ["K", "6c", 0, 0, 0.4233], ["Au", "9d", 0.5, 0, 0.5], ["Bi", "6c", 0, 0, 0.259]], "relaxed_in": "r²SCAN+rVV10", "starting_structure": "a guess, made by putting other elements into another crystal's structure, with its cell estimated from like compounds, by learned potentials and a fit to DFT's volumes"}, "ground_state": {"method": "r²SCAN+rVV10", "program": "dft", "energy_above_hull_meV_per_atom": 0, "magnetic_order": "none"}, "notes_on_the_results": {"notes": ["Every transition is moved up by 0.23 eV, which makes the least direct gap 1.35 eV, as in HSE06. The band gap in HSE06 is 1.16 eV, and without phonons nothing is absorbed between the two.", "The transition across r²SCAN+rVV10's least direct gap, at the zone-boundary point k = (0, 0.5, 1), is allowed: its Kane energy 2|p|²/m is 1.09 eV, as a mean over polarisations.", "The polarisations' onsets lie close together: their spread, from where one reaches 1 per μm to where all do, is 0.03 eV.", "Up to 8 eV, the mean ε₂, smoothed by 0.1 eV, has a peak of 19 at 2.9 eV.", "Light of 589 nm lies above the direct gap, so the index there is the real part of a complex one, which we haven't tested and which can change fast with the wavelength. The mean index doesn't rise from 656 nm to 486, where it is 4.66 and 3.68, so it has no Abbe number.", "Sunlight (AM1.5G) offers 41.8 mA/cm² above the band gap of 1.16 eV, of which a film 500 nm thick on a mirror, with no reflection at its front, absorbs 33.4 by direct transitions. With only the radiative loss of a perfect absorber with that gap, a film's efficiency would be 26.5%.", "Spin–orbit coupling, which is left out, narrows the least direct gap by 0.37 eV, and may move the onsets by as much. A solar cell's efficiency could be far from this one."]}, "run_times": {"this_property": ["HSE06 single point with band energies (8 atoms, 108 k-points, bands at 3 k-points): 37 s on 32 vCPUs (AMD EPYC).", "r²SCAN+rVV10 single point with independent-particle optics, 2 runs (8 atoms, 196 k-points): 76 s (1 k-point for the optics, 14 empty bands) and 3.4 min (46 empty bands, k·p interpolation between the k-points) on 4 vCPUs.", "Together these used 38 vCPU-minutes."]}}